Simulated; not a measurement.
{"formula": "NaP", "space_group": "P2_12_12_1", "property": "band gap under pressure", "method": {"name": "r²SCAN, from cells of slightly less and more volume with the shape and atoms relaxed, at 0 K", "program": "dft", "known_error": "In our tests of r²SCAN on nine mostly stiff crystals without moments, the gap's dE/d ln V was on average 1.0 eV from the measured one and its dE/dP 7 meV per GPa, though a soft crystal's error per GPa can be many times that."}, "notes": ["The remaining notes are on the crystal's structure and ground state.", "The gap in r²SCAN is typically 20 to 30% too narrow, by our tests."], "values": {"gap_slope_with_pressure_meV_per_GPa": 35.9, "gap_slope_with_log_volume_eV": -1.07, "least_direct_gap_slope_with_log_volume_eV": -1.02, "hydrostatic_bulk_modulus_GPa": 29.9}, "structure": {"cell": {"a": 5.605, "b": 6.02, "c": 10.084}, "sites": [["Na", "4a", 0.1149, 0.1125, 0.4185], ["Na", "4a", 0.1557, 0.3349, 0.7843], ["P", "4a", 0.1121, 0.5566, 0.5338], ["P", "4a", 0.1543, 0.1798, 0.1166]], "relaxed_in": "r²SCAN", "starting_structure": "a measured one from the Crystallography Open Database"}, "ground_state": {"method": "r²SCAN", "program": "dft", "energy_above_hull_meV_per_atom": 0, "band_gap_eV": 1.19, "magnetic_order": "none"}, "notes_on_the_results": {"notes": ["With 2% less and more volume (steps of 0.02 in ln V), and the shape and atoms relaxed, the pressure changes by +0.62 and −0.57 GPa, which is a bulk modulus of 29.9 GPa. Each 1% of volume changes a by 0.24%, b by 0.39% and c by 0.37%.", "The r²SCAN gap changes by +22 meV when squeezed and by −21 meV when stretched, so dE/d ln V is −1.07 eV and dE/dP is 35.9 meV per GPa.", "The least direct gap changes by +20 meV when squeezed and by −21 meV when stretched, so its dE/d ln V is −1.02 eV and its dE/dP is 34.3 meV per GPa."]}, "run_times": {"this_property": ["r²SCAN relaxation in a fixed cell, 8 runs (16 atoms, 120 k-points): from 12 s (1 step) to 29 s (4 steps) on 16 vCPUs (AMD EPYC), summing to 2.6 min.", "r²SCAN single point with band energies, 3 runs (16 atoms, 36 k-points): from 8 s (bands at 75 k-points) to 13 s (bands at 52 k-points) on 16 vCPUs (AMD EPYC), summing to 33 s.", "Together these used 50 vCPU-minutes."]}}